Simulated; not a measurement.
{"formula": "ZnCoSnO4", "space_group": "Imma", "property": "relaxed structure and formation energy", "method": {"name": "r²SCAN+U (U = 2.3 eV on Co)", "program": "dft", "known_error": "On oxides and halides with a U in our tests, it missed measured formation enthalpies by 0.03 eV per atom and volumes by 1% on average. Its competing phases and elements may have used any of our builds. Put on one zero, their energies agreed within 0.13 meV per atom in nine of ten, but about one magnetic run in fifty ended in another state."}, "notes": ["A learned potential took the relaxation's first steps, and DFT finished it. No distortion of lower symmetry was looked for, except any that an order of spins or orbitals brings, so the crystal may be unstable against one.", "The values with spin–orbit coupling rest on a further run, with no atom moved and the spins started along c. All the others leave it out.", "The hull is built from a list of measured and predicted phases of these elements, in the same method. Most of those were relaxed by a learned potential and then loosely by DFT, which in a few left the potential's cell as it was.", "The energies of the metals with a U, and of O₂, F₂ and Cl₂, each have a shift that is fitted to measured formation enthalpies.", "A label such as O1 counts that element's sites, in the structure's order.", "The formation energy is relative to hcp Zn, Co's fitted energy, grey Sn and O₂'s fitted energy.", "Our list of phases has no other structure of this formula, so none was compared.", "Its gap is called direct or indirect in the zone of the magnetic cell, which is twice as large as the crystal's primitive cell and folds its bands.", "In our tests on oxides, the gap in r²SCAN with a U missed measured ones by 0.5 eV on average, and was about as often too wide as too narrow.", "r²SCAN+U can choose the wrong magnetic order, or give one to a crystal that really has none."], "caution": "Some of these results are doubtful; see the notes after them.", "structure": {"cell": {"a": 5.982, "b": 6.237, "c": 8.691}, "sites": [["Zn", "4e", 0, 0.25, 0.6405], ["Co", "4c", 0.25, 0.25, 0.25], ["Sn", "4a", 0, 0, 0], ["O", "8h", 0, 0.016, 0.2344], ["O", "8i", 0.2333, 0.25, 0.0015]], "relaxed_in": "r²SCAN+U (U = 2.3 eV on Co)", "before_relaxation": {"source": "a calculated one from the Alexandria database", "space_group": "Imma", "cell": {"a": 6.064, "b": 6.315, "c": 8.787}, "sites": [["Zn", "4e", 0, 0.25, 0.641], ["Co", "4c", 0.25, 0.25, 0.25], ["Sn", "4a", 0, 0, 0], ["O", "8h", 0, 0.0185, 0.2352], ["O", "8i", 0.2337, 0.25, 0.0021]]}}, "values": {"formation_energy_eV_per_atom": -1.698, "energy_above_hull_meV_per_atom": 0, "band_gap_eV": 1.36, "gap_is_direct": true, "least_direct_gap_eV": 1.36, "density_g_per_cm3": 6.29, "volume_Å3_per_atom": 11.58, "magnetic_order": "antiferromagnetic", "kind_of_order_is_decided_in_this_method": true, "net_moment_μB_per_formula_unit": 0.0, "formation_energy_with_spin_orbit_eV_per_atom": -1.695, "band_gap_with_spin_orbit_eV": 1.36, "dimensions_of_bonding": 3, "is_polar": false, "nearest_neighbours_Å": {"Zn–O": 1.98, "Sn–O": 2.04, "Co–O": 2.09}, "neighbours": {"Zn": "4 O (2 at 1.98 and 2 at 2.02 Å) [ZnO₄ tetrahedron, angles 105 to 114°]", "Co": "6 O (4 at 2.09 and 2 at 2.16 Å) [CoO₆ octahedron, angles 84 to 96°]", "Sn": "6 O (2 at 2.04 and 4 at 2.09 Å) [SnO₆ octahedron, angles 84 to 96°]", "O1": "1 Zn at 1.98 Å, 1 Sn at 2.04 Å and 2 Co at 2.09 Å", "O2": "1 Zn at 2.02 Å, 2 Sn at 2.09 Å and 1 Co at 2.16 Å"}, "shortest_distances_of_other_pairs_Å": {"Co–Co": 2.99, "Co–Sn": 3.06, "Sn–Sn": 3.12, "Zn–Sn": 3.49, "Zn–Zn": 3.55, "Zn–Co": 3.59}, "lowest_mixture_of_other_formulas": [{"formula": "SnO2", "space_group": "P4_2/mnm", "share_of_atoms": 0.429, "formation_energy_eV_per_atom": -1.968, "structure_is_from": "the Materials Project"}, {"formula": "CoO", "space_group": "P6_3mc", "share_of_atoms": 0.286, "formation_energy_eV_per_atom": -1.233, "structure_is_from": "the Materials Project"}, {"formula": "ZnO", "space_group": "P6_3mc", "share_of_atoms": 0.286, "formation_energy_eV_per_atom": -1.71, "structure_is_from": "the Materials Project"}], "energy_above_that_mixture_meV_per_atom": -14}, "notes_on_the_results": {"notes": ["Through its 4 O, Zn shares corners with 6 Co and 6 Sn. Through its 6 O, Co shares edges with 2 Co and 4 Sn, and corners with 6 Zn. Through its 6 O, Sn shares edges with 4 Co and 2 Sn, and corners with 6 Zn.", "The CoO in the mixture lies 4 meV per atom below its usual form, which is in space group Fm-3m (COD 1533087).", "Occupations of the d shells' natural orbitals, out of 1 for each spin, with U = 2.3 eV on Co: Co, majority 1.00 × 3, 0.99 × 2 and minority 0.99 × 2, 0.14, 0.11, 0.04.", "The electrons with a U may settle in several states, and this is the lowest that a search found in this cell."]}, "run_times": {"relaxation_and_ground_state": ["The learned potential PET-OMat, first guess at the structure, which DFT may not use (14 atoms): 10 s on 4 vCPUs (Intel Xeon).", "r²SCAN+U single point, 15 runs: from 9 s (14 atoms, 48 k-points, light settings) to 41 s (28 atoms, 24 k-points, spin-polarised, light settings) on 4 vCPUs (AMD EPYC), summing to 5.5 min.", "r²SCAN+U single point, 3 runs (spin-polarised): from 14 s (14 atoms, 288 k-points) to 25 s (28 atoms, 144 k-points) on 16 vCPUs (AMD EPYC), summing to 56 s.", "r²SCAN+U search for the lowest filling of the orbitals, 2 runs (spin-polarised, light settings): 38 s (28 atoms, 8 k-points) and 58 s (14 atoms, 16 k-points) on 4 vCPUs (AMD EPYC).", "r²SCAN+U relaxation (14 atoms, 4×4×4 k-mesh, spin-polarised, 6 steps): 14 s on 16 vCPUs (AMD EPYC).", "r²SCAN+U single point with band energies, 3 runs (28 atoms, spin-polarised): from 15 s (144 k-points, bands at 4 k-points) to 24 s (144 k-points, bands at 72 k-points) on 16 vCPUs (AMD EPYC), summing to 54 s.", "r²SCAN+U+SOC single point with band energies (28 atoms, 24 k-points, bands at 13 k-points): 4.2 min on 16 vCPUs (AMD EPYC).", "Together these used 2.2 vCPU-hours."]}}